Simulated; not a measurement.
{"formula": "PtSn2", "space_group": "Fm-3m", "property": "dilute substitutional solute", "of": {"solute": "Mo"}, "method": {"name": "r²SCAN supercell, relaxed in a fixed cell and corrected for its strain", "program": "dft", "known_error": "In pure non-magnetic metals, plain r²SCAN missed 22 measured heats of solution by 0.13 eV on average and up to 0.5, 32 changes of volume by 0.6 Å³ and up to 3.8, with transition metals' the worst, and 18 bindings with a vacancy by 0.07 eV and up to 0.2, and all three heats at saturation were 0.3 to 0.7 eV too high; no compound was checked."}, "notes": ["One atom of Mo took the place of one of Pt or Sn in a supercell of 48 atoms that repeats every 11.2 Å, and the atoms were relaxed in the fixed cell. Each of two unlike sites was calculated.", "Only the kinds of vacancy beside the solute were calculated, and the host's commonest may be another.", "The values leave out spin–orbit coupling."], "values": {"replaces": "Pt", "heat_of_solution_from_its_element_eV": 0.87, "chemical_potential_of_the_replaced_atom_for_that_heat_from_its_element_eV": -1.31, "heat_of_solution_at_saturation_eV": 0.87, "change_of_volume_Å3_per_solute_atom": -5.0, "strongest_binding_with_a_neighbouring_vacancy_eV": -0.56, "that_vacancy_is_of": "Sn"}, "structure": {"cell": {"a": 6.48}, "sites": [["Pt", "4a", 0, 0, 0], ["Sn", "8c", 0.25, 0.25, 0.25]], "relaxed_in": "r²SCAN", "starting_structure": "a measured one from the Crystallography Open Database"}, "ground_state": {"method": "r²SCAN", "program": "dft", "energy_above_hull_meV_per_atom": 0, "magnetic_order": "none"}, "notes_on_the_results": {"notes": ["Its heat of solution on Pt is 0.87 eV, counted from bcc Mo (space group Im-3m). That is for the growth of the host that favours the solute most, with a chemical potential, counted from the element at 0 K, of −1.31 eV for Pt, in equilibrium with elemental Sn. The heat would be 1.41 eV on Sn, in the growth that favours each. So those differences needn't be site preferences. The Mo prefers the site of Pt to that of Sn by 0.61 eV where the host is grown poorest in Pt, and the site of Pt to that of Sn by 0.40 eV where it is poorest in Sn. None of the compounds of Mo that were calculated would form first in that growth, so the heat at saturation is the same. The higher the heat at saturation, the less dissolves.", "With the Mo on Pt, relaxing moves the nearest atoms: 8 Sn by under 0.01 Å. The Mo stays on the site, and as nearest neighbours has 8 Sn at 2.81 Å. By the cell's stress and the host's bulk modulus, each atom of Mo would shrink the crystal by 5.0 Å³, or 22% of a mean atom's volume. The Mo has next to no moment.", "On Sn the Mo would change the volume by −9.8 Å³, has a moment of 2.15 μB, and has 4 Pt at 2.81 Å and 6 Sn at 3.13 Å.", "Its binding energy with a vacancy of Sn at 2.81 Å is −0.56 eV, so they repel. There the Mo, which is on Pt, moves 0.21 Å away from the empty site. That is counted from the solute and the vacancy in cells of their own, with every cell corrected for its strain. The binding of −0.56 eV is counted from cells with net moments of 1.7 μB for the pair, 0.0 for the lone vacancy and 0.0 for the lone Mo, which the real crystal may lack.", "No site between the atoms was calculated. Each cell was relaxed again after the Mo, or a lone vacancy's neighbour, had been pushed 0.3 Å off its place, so that no symmetry could hold it. That gained no more than 0.02 eV. A lower form may still have been missed. Zero-point motion and the entropy of vibrations are left out."]}, "run_times": {"this_property": ["Choice of a supercell: 2 s on 16 vCPUs (Intel Xeon).", "r²SCAN single point, 3 runs (3 atoms, 2,000 k-points): 8 to 9 s each on 4 vCPUs (Intel Xeon), summing to 25 s.", "r²SCAN single point, 10 runs: from 18 s (47 atoms, 3×3×3 k-mesh, spin-polarised) to 4.8 min (47 atoms, 5×5×5 k-mesh, spin-polarised) on 16 vCPUs, summing to 12 min.", "r²SCAN relaxation in a fixed cell, 15 runs (3×3×3 k-mesh): from 10 s (48 atoms, 4 steps) to 6.9 min (48 atoms, spin-polarised, 5 steps) on 16 vCPUs, summing to 25 min.", "Together these used 9.9 vCPU-hours.", "Its runs, timed or not, include those on the perfect crystal, but not any shared ones behind its elements' energies and its competing phases."]}}